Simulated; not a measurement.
{"formula": "CaGe2O5", "space_group": "P-1", "property": "vacancy", "of": {"defect": "Ca vacancy", "charge": 0}, "method": {"name": "r²SCAN supercell, relaxed in a fixed cell", "program": "dft", "known_error": "In 25 pure metals the vacancy's energy was 0.3 eV from the measured one on average and up to 1.1 eV off, and five vacancies other than O's in compounds with a gap were 0.2 to 1.1 eV too low; no alloy or metallic compound was checked, and of magnetic compounds only two oxides, whose O vacancies were 0.3 and 0.9 eV too high."}, "notes": ["It is in a supercell of 96 atoms that repeats every 11.0 Å.", "In the compound the chemical potential of Ca is at most its element's, and wherever it is lower, the vacancy costs less by as much.", "Only the neutral defect was calculated, though in a crystal with a gap a charged one may cost less.", "The remaining notes are on the crystal's structure and ground state.", "The gap in r²SCAN is typically 20 to 30% too narrow, by our tests."], "caution": "Some of these results are doubtful; see the notes after them.", "values": {"formation_energy_with_its_atom_put_in_its_element_eV": 10.52, "the_same_with_no_atom_moved_eV": 11.6, "element_as": "fcc Ca (space group Fm-3m)", "change_of_net_moment_muB": 2.0}, "structure": {"cell": {"a": 5.424, "b": 5.536, "c": 6.882, "alpha": 105.19, "beta": 101.96, "gamma": 106.73}, "sites": [["Ca", "2i", 0.3387, 0.6807, 0.2308], ["Ge", "1a", 0, 0, 0], ["Ge", "1b", 0, 0, 0.5], ["Ge", "2i", 0.3113, 0.6807, 0.7421], ["O", "2i", 0.068, 0.9299, 0.2459], ["O", "2i", 0.0787, 0.6851, 0.8849], ["O", "2i", 0.2597, 0.3571, 0.5812], ["O", "2i", 0.3, 0.8867, 0.589], ["O", "2i", 0.3777, 0.2346, 0.0656]], "relaxed_in": "r²SCAN", "starting_structure": "a measured one from the Crystallography Open Database"}, "ground_state": {"method": "r²SCAN", "program": "dft", "energy_above_hull_meV_per_atom": 0, "magnetic_order": "none"}, "notes_on_the_results": {"notes": ["Relaxing moves the nearest atoms: 7 O by 0.01 to 0.18 Å outwards.", "The crystal's gap in r²SCAN is 3.47 eV, and the vacancy leaves 1.0 empty states in it, about 0.8 eV above the valence band, and 1.0 holes in the valence band or near it. Electrons or holes crowd the band of so small a cell, and an estimate of that, 0.04 eV, has been taken off the energy.", "Many real oxides, nitrides and halides trap a hole on one or two anions beside a cation's vacancy, and a functional without exact exchange tends to spread it. So such a vacancy's empty levels may lie much deeper in the gap, and nothing here shows that it is a shallow acceptor.", "A learned potential (PET-OMat) gave DFT its first guess, and found no other low minimum by pushing the atoms around this vacancy. Four further starting structures for DFT had a new bond between two of the vacancy's anions. Those gave no clearly lower form. Also relaxed: the same site from a starting structure with bonded anions, 0.70 eV higher (its largest move is O's 1.32 Å and its shortest new contact is O–O at 1.47 Å); the same site from a starting structure with bonded anions, 0.76 eV higher (its largest move is O's 1.49 Å and its shortest new contact is O–O at 1.45 Å)."]}, "run_times": {"this_property": ["The learned potential PET-OMat, relaxations of a supercell with a vacancy (95 atoms, 1 defect position): 1.9 min on 16 vCPUs (AMD EPYC).", "r²SCAN relaxation in a fixed cell, 9 runs (8 k-points): from 39 s (96 atoms, 5 steps) to 3.9 min (95 atoms, spin-polarised, 8 steps) on 16 vCPUs (AMD EPYC), summing to 19 min.", "r²SCAN single point, 15 runs: from 9 s (16 atoms, 162 k-points) to 3.8 min (95 atoms, 3×3×3 k-mesh, spin-polarised) on 16 vCPUs, summing to 24 min.", "r²SCAN single point (16 atoms, 48 k-points): 15 s on 4 vCPUs (AMD EPYC).", "Together these used 12 vCPU-hours.", "Its runs, timed or not, include those on the perfect crystal, but not any shared ones behind its element's energy."]}}